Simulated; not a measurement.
{"formula": "Ca3CuAl3Ge2", "space_group": "P-62m", "property": "optical response and colour of a metal", "method": {"name": "r²SCAN", "program": "dft", "known_error": "In our tests on 21 metals, its reflectance near 633 nm missed the measured one by 4 percentage points in the median, but by 19 to 28 in copper, TiN and AuAl₂, and in an earlier test by 38 in VN."}, "notes": ["The spectrum is that of independent particles, without local fields or spin–orbit coupling. The free electrons' damping isn't calculated, but taken as 0.1 eV. The transitions between bands are smeared by 0.1 eV, and their lifetimes, which would smooth peaks and dips, are left out.", "A reflectance is a flat surface's at normal incidence, and the colour is that of its mirror reflection in daylight. They and ε are means over polarisations. The film is free-standing and has that mean ε, and the sunlight is AM1.5G. The sphere is far smaller than the wavelength, and a value for a range is a mean over photon energy. The dip is the lowest clear local minimum from 390 to 750 nm, and its place is only rough.", "The lowest plasmon is taken as the first energy at which ε₁ rises through zero with an ε₂ under 2, or under 5 if that zero is sharp. The strongest peak of energy loss can lie far higher. Over 8 eV ε₁ often grazes zero, so the plasmon can be many eV wide, and another zero could have counted. Its energy hasn't been tested against measurement."], "structure": {"cell": {"a": 6.959, "c": 4.341}, "sites": [["Ca", "3f", 0.4199, 0, 0], ["Cu", "1a", 0, 0, 0], ["Al", "3g", 0.7678, 0, 0.5], ["Ge", "2d", "1/3", "2/3", 0.5]], "relaxed_in": "r²SCAN", "starting_structure": "a calculated one from the Alexandria database"}, "values": {"unscreened_plasma_energy_of_free_electrons_eV": 2.74, "polarisation_of_plasmon_and_onset": "none, as they are those of the mean ε", "lowest_plasmon_eV": 14.05, "interband_onset_eV": null, "reflectance_percent": {"450 nm": 54, "550 nm": 58, "633 nm": 59, "650 nm": 59}, "permittivity_at_633_nm": {"ε1": 1.1, "ε2": 29}, "dip_in_reflectance": {"wavelength_nm": 750, "reflectance_percent": 52}, "interband_ε2": {"0.5 eV": 7.9, "0.75 eV": 11, "1 eV": 32, "1.25 eV": 38, "1.5 eV": 29, "2 eV": 28, "3 eV": 17, "5 eV": 6.2}, "colour_CIELAB": {"L*": 80, "a*": 0, "b*": 3, "C*": 3}, "sunlight_absorbed_by_an_opaque_piece_percent": 44, "daylight_through_a_10_nm_film_percent": 19, "width_of_hyperbolic_range_eV": 0.0, "absorption_of_a_small_sphere_in_water_um2_per_um3": {"400 to 700 nm": 14, "700 to 1350 nm": 3.7}, "mean_interband_ε2_from_800_to_2500_nm": 26}, "ground_state": {"method": "r²SCAN", "program": "dft", "energy_above_hull_meV_per_atom": 7, "magnetic_order": "none"}, "notes_on_the_results": {"notes": ["The free electrons' plasma energy is 2.74 eV (2.8 across c and 2.7 along c). The mean ε₁ first rises through zero at 0.45 eV, but with an ε₂ of 15 that is too damped to count as a plasmon. The lowest zero that is sharp, or has little loss, is the plasmon at 14.05 eV.", "Up to 8 eV, the mean ε₂ of the transitions between bands has a local peak of 45 at 1.2 eV. It is already over 1 at 0.3 eV, the lowest energy that is looked at, so no onset is given. A clear window, in which it stays under 1 just above the plasmon, is looked for only where the plasmon lies under 5 eV.", "At 633 nm, by axis, ε is −0.38 + 29i across c and 4.0 + 29i along c. Depending on the polarisation, it reflects 60% across c and 57% along c, a contrast of 2 points by the unrounded values.", "The absorption of a small sphere of it in water has no strong, clear peak between 0.5 and 5 eV, but rises to 90 μm² per μm³ by 5 eV. The sphere's plasmon needs ε₁ near −3.5 and a small ε₂.", "From 3.06 eV to 4.53 eV, ε₁ is negative for one polarisation and positive for another, and that is the widest of several such stretches. But to count as hyperbolic it has to be larger in size than ε₂ in both, and no such range is 0.05 eV wide. Within that stretch it comes nearest at 3.56 eV, where ε is −9.6 + 13i across c and 3.5 + 7.8i along c."]}, "run_times": {"this_property": ["r²SCAN single point with independent-particle optics (9 atoms, 490 k-points, 112 bands, k·p interpolation between the k-points): 76 s on 4 vCPUs (AMD EPYC)."]}}